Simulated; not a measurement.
{"formula": "CdZnSe2", "space_group": "P3m1", "property": "point defect", "of": {"defect": "N on Se's site", "site": ["Se", "1b", "1/3", "2/3", 0.8476]}, "method": {"name": "r²SCAN+rVV10 supercell at one k-point, searched from several starting structures in PBEsol, corrected for its size, and set against HSE06's band edges", "program": "VASP 6.6.1, with our DFT code for the band edges and the permittivity, and pydefect 0.10.1 for the correction", "known_error": "Twenty-four acceptors' levels were 0.26 eV from measured ones on average, and mostly too deep, and localised holes were up to 0.8 eV too deep; formation energies were 0.5 eV off for Schottky and Frenkel pairs, nearly all in halides, and a like calculation of neutral oxygen vacancies was 0.8 eV off."}, "notes": ["Charges from +1 to −1 were calculated, in a supercell of 48 atoms whose images lie 10.7 Å apart. There, at one mean-value k-point, away from Γ, VASP relaxed eleven defect structures with PBEsol, and then, with r²SCAN+rVV10, the best at each charge that the defect held. A relaxation stops, often at its first step in the second functional, once it is predicted to gain under 4 meV more in the first or 8 meV in the second, and that gain is counted. One that runs out of steps may have up to 50 meV left. The size correction (after Kumagai and Oba) uses a static permittivity of 9.5 to 9.7 by axis. Of two sites it is on the one that is lowest at a charge of −1, by 0.16 eV in PBEsol. Its other charges were started only there, and on another site its levels may differ.", "N₂ is taken as no richer than at 1000 K and 1 bar, and all else is at 0 K.", "Only the nearest neighbours are listed, so longer bonds may be left out.", "The remaining notes are on the crystal's structure and ground state.", "The gap in r²SCAN+rVV10 is typically 20 to 30% too narrow, by our tests."], "caution": "Some of these results are doubtful; see the notes after them.", "values": {"host_band_gap_eV": 1.76, "stable_charges": [0, -1], "further_charges_may_be_stable": true, "transition_levels": [{"charges": "0/-1", "above_valence_band_eV": 0.2, "below_conduction_band_eV": 1.55}], "formation_energy_with_fermi_level_at_valence_band_top_eV": {"0": 2.93, "-1": 3.13}, "formation_energy_with_fermi_level_in_mid_gap_eV": 2.25, "growth_for_these_energies": {"favours_the_defect": "most", "chemical_potentials_from_elements_at_0_K_eV": {"N": -1.03, "Se": -1.45}, "in_equilibrium_with": ["the phases into which the crystal would decompose, in its place", "elemental Cd", "N₂ gas at 1000 K and 1 bar", "solid CdSe from the Materials Project"]}, "unpaired_electrons": {"0": 1, "-1": 0}}, "structure": {"cell": {"a": 4.13, "c": 6.857}, "sites": [["Cd", "1a", 0, 0, 0], ["Zn", "1b", "1/3", "2/3", 0.492], ["Se", "1a", 0, 0, 0.3836], ["Se", "1b", "1/3", "2/3", 0.8476]], "relaxed_in": "r²SCAN+rVV10", "starting_structure": "a calculated one from the Open Quantum Materials Database"}, "ground_state": {"method": "r²SCAN+rVV10", "program": "our DFT code", "energy_above_hull_meV_per_atom": 29, "magnetic_order": "none"}, "notes_on_the_results": {"notes": ["Aligned by the mean electrostatic potential, HSE06's valence-band top lies 0.29 eV below r²SCAN+rVV10's, and its conduction-band bottom 0.26 eV above r²SCAN+rVV10's, whose gap is 1.21 eV with the supercell's settings. Unless it is said below, a deep level stays put while those edges move, so its depth changes by that edge's shift.", "At the level (0/−1) the hole is localised on a single N (one with 3 Cd and 1 Zn neighbours), though it is at the point of spreading. Its energy is taken from the orbital that it empties, in the distorted cell with that orbital filled, since r²SCAN would spread it out, and moves with the valence-band top from r²SCAN to HSE06. In our tests holes that spread this far over their neighbours came out 0.2 to 0.3 eV too deep in a cell of the usual size. So this acceptor may really be shallow. It isn't known whether the defect can turn positive, since no starting structure put a second hole into the first one's distortion.", "At a charge of −1, it has 1 Zn at 1.92 Å and 3 Cd at 2.17 Å, where Se had 1 Zn at 2.44 Å and 3 Cd at 2.60 Å. At a charge of 0 the defect has the localised hole. 39% of its orbital is on one N, with 8% on one Cd and 6% on one Se nearby. The N's bond to Zn, of 1.92 Å, lengthens by 0.10 Å, and its 3 bonds to Cd, of 2.17 Å, lengthen by between 0.09 and 0.16 Å.", "These energies put the crystal 29 meV per atom above its competing phases of other formulas, which is within the functional's error, so it is taken as level with them, which narrows the chemical potentials' range or fixes them.", "The following capture's numbers are only for information, and aren't settled, since the carrier is loosely trapped, and in GaN such a one's emission came out 0.8 eV too low. At a charge of 0 the defect can capture an electron from the conduction-band bottom, which frees 1.56 eV. The atoms then move, by 2.9 amu^½ Å in mass-weighted distance, and give 0.47 eV to phonons, so the emission peaks at 1.08 eV. Of that relaxation, 0.10 eV is the correction for the cell's size, mostly for the ions' polarisation beyond it. The motion and its forces are only those within the cell. By the forces that set off that motion, the phonons' mean energy is 23 meV, and so the Huang–Rhys factor is 21. That makes the band 0.25 eV wide at half its height in the cold, and 0.38 eV at 300 K. The two states' parabolas cross 0.62 eV up, which is the classical barrier to capture without light. Any error in HSE06's gap passes into these energies.", "With the Fermi level at the valence-band top, the formation energy is 4.12 eV at a charge of +1. By these runs that charge is never stable, and in a larger cell the defect may not keep it.", "The remaining notes are on the crystal's structure and ground state.", "Another structure of this formula, one built by analogy in space group I-42d, lies 25 meV per atom below the crystal."]}, "run_times": {"this_property": ["Our DFT code, r²SCAN single point, 2 runs (4 atoms): 5 s (144 k-points) and 8 s (450 k-points) on 4 vCPUs (AMD EPYC).", "Our DFT code, r²SCAN single point with band energies, 2 runs (4 atoms, 144 k-points): 7 s (bands at 4 k-points) and 10 s (bands at 82 k-points) on 4 vCPUs (AMD EPYC).", "Our DFT code, HSE06 single point (4 atoms, 196 k-points): 22 s on 16 vCPUs (Intel Xeon).", "Our DFT code, r²SCAN single point with band energies (4 atoms, 240 k-points, bands at 4 k-points): 9 s on 4 vCPUs (Intel Xeon).", "Our DFT code, r²SCAN DFPT Γ-point phonons, permittivity and Born charges with their ground state (4 atoms, 288 k-points, 648-point k-mesh for the density and further k-points of its own for the field's response): 41 s on 16 vCPUs (Intel Xeon).", "pydefect, finite-size charge corrections, 13 runs: 2 to 4 s each on 4 vCPUs (Intel Xeon), summing to 34 s.", "Its runs, timed or not, include those on the perfect crystal, and any on an element, but not those behind its hull of competing phases."]}}